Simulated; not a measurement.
{"film": "amorphous In–Ga–Zn oxide (In:Ga:Zn = 5:1:3)", "defect": "an oxygen vacancy", "series": "Oxygen vacancies in amorphous In–Ga–Zn oxide (In:Ga:Zn = 5:1:3), from site to site", "method": "Plane-wave PAW DFT in our DFT code, at the one k-point (¼, ¼, ¼) and at the film's own fixed lattice. r²SCAN found the structures, with the middle of a smooth cutoff at 330 eV in the searches and then at 540 eV. HSE06, DD-PBE0 and HISS are single points at those structures, at 510 eV. DD-PBE0 has 1/ε∞ = 0.255 of exact exchange, by the film's calculated ε∞, and HISS is a double range-separated hybrid. An even number of electrons was relaxed without spin, and then tested for a lower magnetic state in r²SCAN, but in the hybrids only at saddles with a narrow gap. \"HSE06, relaxed\" is no single point, but has each structure converged again in HSE06. At each charge DFT relaxed starting structures about the site, and for a full shell that stayed there a learned potential proposed more. The lowest form at the site was taken, which needn't be the lowest in the cell. Where hops were searched, it then settled, step by step, into any lower minimum that it reaches with its electrons kept, either over less than 0.2 eV or, if that minimum is no hop away, by a way no higher than its lowest hop. Values are for the settled form unless they say otherwise. A vacancy lies at that O site of the perfect film which is left over when all O are matched to those by the least movement, so it can move while trapped electrons stay on some of the same metals. An ionised one often settles at another site, and its main level then includes that move. Annealing, which wasn't done, would let an ionised one find lower sites and the glass close up further about it, and so raise its levels. A formation energy has the Fermi level at the conduction edge, counts O from ½O₂ and H from ½H₂ at rest, and has Kumagai and Oba's correction for a charge's images. A level (q/q′) is the Fermi level at which those charges tie. Levels are counted from the same method's conduction edge in the perfect cell, with its atoms at rest, so a negative one is in the gap and a positive one in the band. That edge is at Γ, from a 2×2×2 mesh. Electrons that spread over more than a quarter of the atoms are the band's, and give no value. Atoms' shares and charges, lengths and harmonic wavenumbers are r²SCAN's. A free energy adds the ideal gas and three modes for each atom that comes or goes, and no other change in the film's vibrations or edges. To see whether the glass itself had relaxed, each full shell's form was undone, with any missing O put back in the best of up to 25 holes. A form one hop away wasn't, and may include such a gain. It's the end of one of the lowest few hops, and others may end lower. In, Ga and Zn count as bonded to O within 2.65, 2.35 and 2.5 Å, and to H within 2.45, 2.2 and 2.25. A bond to O is broken or made if it passes that by 0.15 Å on both sides. Coordinates are in Å from the O, the vacant site, the H or the middle of two H.", "film's_making": "The film is modelled by 6 cubic, periodic and stoichiometric cells of 168 atoms, with no surface and no hydrogen of their own. A learned potential cooled each from a melt, at 10 K/ps from 1,900 to 700 K, at no pressure. 2 more of this film's cells were dropped for beginning to crystallise. r²SCAN relaxed the cells to zero pressure, though a cube keeps a shear stress of about 1 GPa, and aged them: it put a vacancy (neutral, and +2) or a proton at each O, or a hydride beside each metal atom, relaxed, undid that and relaxed again, and kept any form that was over 0.04 eV lower with no O–O or metal–metal bond. A wider search can still find lower ones. A sputtered or ALD film isn't made so, and its structure may differ.", "known_errors": "At 34 sites r²SCAN's search was repeated with twice the effort and another seed. Of their 60 forms, 49 kept their energy within 0.05 eV. Seven came out lower, by up to 0.4 eV (about 30% of r²SCAN's gap), and four higher, by up to 0.75. Forms in five compositions were relaxed again in cells eight times as large, in r²SCAN at the lower cutoff and with no new search. Some bare vacancies then gave their electrons to the band, and fell by 0.4 to 1.5 eV (30% of r²SCAN's gap or more), so the small cell can hold forms that a film wouldn't. They were all three neutral ones whose filled level lay within 0.3 eV of the conduction edge, three of 13 from there to 0.7, and seven of nine at +1 within 0.6, but none of 13 deeper forms. With electrons kept at the defect, 39 levels moved by 0.05 eV (root mean square; 4% of that gap), and 81 formation energies by 0.06, but 20 others, in which more than five atoms move over 0.5 Å, by 0.18 (15%). At the same structures, 16 r²SCAN levels differed in VASP by 0.04 eV, and 40 formation energies by 0.07 (root mean squares; 3 and 5% of the gap). From each method's conduction edge, 29 levels lay on average 0.57 eV higher in r²SCAN than in the RPA with G₀W₀'s edge, and 0.40 higher in HSE06 (19 and 14% of G₀W₀'s gap). DD-PBE0's and HISS's differed from the RPA's by 2 and 5% of it (root mean squares), though their gaps are 17% wider. Where the ionised vacancy barely stays at its site, how far it settles depends on the search. ", "lab_check": "We found no measured thermodynamic level or formation energy of this defect in an amorphous film, so those and their trends with composition are unchecked. In crystalline ZnO, each method makes the vacancy deep, with no stable +1 charge, as is observed. Its filled level's depth there was 32% (1.0 eV) less than its absorption peak's energy in HSE06, which misses our bar of 0.8 eV, and 9 to 11% less in DD-PBE0 and HISS. With no bar set, 53 neutral vacancies' filled levels in amorphous InGaZnO₄ were compared with the mean optical depths of states in two sorts of transistor, which were put down to vacancies only by comparison with DFT. On average HSE06's were 17 and 31% too shallow, DD-PBE0's 36 and 13% too deep, and HISS's within 15%. HSE06's gap of amorphous InGaZnO₄ is 21% under measured ones, and DD-PBE0's and HISS's are 8 to 9% over.", "cell": {"atoms": "In40 Ga8 Zn24 O96", "side_Å": 12.96, "film's_density_g/cm³": 6.31}, "site": "cell 3, site 125 (In4), an O that was chosen at random, apart from its cell's others", "that_O_in_the_perfect_film": {"its_metals_(and_how_many_O_each_has)": "In at 2.10 Å (5 O), In at 2.16 Å (5 O), In at 2.27 Å (6 O), In at 2.28 Å (5 O)", "Bader_charge_e": -1.28, "electron's_potential_energy_over_the_mean_at_O_eV": -0.19, "atoms_within_3.5_Å_xyz": "O 0.00 0.00 0.00; In 0.74 -1.50 -1.27; In -1.69 0.48 -1.26; In 1.08 1.99 -0.05; In -0.56 0.19 2.21; O -0.89 2.36 -0.92; O -1.31 -1.65 -1.81; O 0.74 1.74 2.06; O 0.75 -1.54 2.30; O 2.98 1.16 0.30; O 0.96 -0.61 -3.20; O -2.15 1.60 2.11; O -3.40 -0.17 -0.33"}, "cell's_gap_eV": {"r²SCAN": 0.97, "HSE06": 2.04, "DD-PBE0": 2.78, "HISS": 2.94, "HSE06, relaxed": 2.08}, "calculated_static_permittivity_in_the_correction": 14.3, "charges": [{"charge": "+2", "starting_structures": "27, of which 4 went to another place or bonding", "film's_change": {"furthest_move": "O by 1.58 Å", "move_over_0.5_Å": "2 O", "bonds_broken": "3 In–O", "bonds_made": "1 In–O"}, "atoms_within_3.5_Å_xyz": "O 1.92 0.11 -0.20; In 0.91 -1.37 -1.29; O -1.16 -1.33 -1.56; In 1.14 2.06 -0.11; O -0.90 2.18 -0.72; In -1.99 0.57 -1.39; In -0.69 0.31 2.47; O 0.76 1.67 1.97; O 0.58 -1.42 2.22", "formation_energy_eV": {"r²SCAN": 3.01, "HSE06": 3.21, "DD-PBE0": 3.88, "HISS": 4.38, "HSE06, relaxed": 3.3}, "of_which_the_images'_correction_in_r²SCAN_eV": 0.36, "a_lower_form_one_hop_away": {"hop": "the vacancy moves", "barrier_in_r²SCAN_eV": 0.62, "formation_energy_eV": {"r²SCAN": 2.67, "HSE06": 2.87, "DD-PBE0": 3.53, "HISS": 3.99, "HSE06, relaxed": 2.95}}}, {"charge": "+1", "starting_structures": "2, of which 1 gave electrons to the conduction band", "trapped_electrons": {"of_the_highest_filled_level": "In with 4 O has 30% (and gains 0.48 e)"}, "film's_change": {"furthest_move": "In by 0.28 Å"}, "trapped_electrons'_Kohn–Sham_level_eV": {"r²SCAN": -0.6, "HSE06": -1.11, "DD-PBE0": -1.8, "HISS": -1.67, "HSE06, relaxed": -1.08}, "formation_energy_eV": {"r²SCAN": 3.76, "HSE06": 3.78, "DD-PBE0": 4.13, "HISS": 4.59, "HSE06, relaxed": 3.82}, "of_which_the_images'_correction_in_r²SCAN_eV": 0.11}, {"charge": "0", "starting_structures": "35, of which 9 gave electrons to the conduction band", "trapped_electrons": {"of_the_highest_filled_level": "In with 4 O has 27% (and gains 0.80 e), In with 4 O has 6% (and gains 0.18 e), In with 5 O has 4% (and gains 0.11 e)", "closest_of_those_metals": "In–In at 2.99 Å, against 3.13 in the perfect film"}, "film's_change": {"furthest_move": "In by 0.33 Å"}, "atoms_within_3.5_Å_xyz": "In 0.75 -1.22 -1.09; In -1.72 0.46 -1.28; In 1.17 2.02 -0.07; O -0.86 2.25 -0.73; In -0.67 0.23 2.43; O 0.72 1.66 2.00; O -1.32 -1.59 -1.76; O 0.67 -1.47 2.28; O 3.02 1.16 0.32; O -3.40 -0.13 -0.27; O 0.87 -0.66 -3.25; O 0.54 -3.38 -0.72", "trapped_electrons'_Kohn–Sham_level_eV": {"r²SCAN": -0.37, "HSE06": -0.84, "DD-PBE0": -1.51, "HISS": -1.26, "HSE06, relaxed": -0.92}, "formation_energy_eV": {"r²SCAN": 3.65, "HSE06": 3.45, "DD-PBE0": 3.48, "HISS": 3.94, "HSE06, relaxed": 3.45}, "a_lower_form_one_hop_away": {"hop": "the vacancy moves", "barrier_in_r²SCAN_eV": 1.55, "formation_energy_eV": {"r²SCAN": 3.57, "HSE06": 3.4, "DD-PBE0": 3.43, "HISS": 3.89, "HSE06, relaxed": 3.4}}}], "level_(+2/0)_from_the_conduction_edge_eV": {"r²SCAN": 0.32, "HSE06": 0.12, "DD-PBE0": -0.2, "HISS": -0.22, "HSE06, relaxed": 0.07}, "that_level_with_the_lower_forms_one_hop_away_eV": {"r²SCAN": 0.45, "HSE06": 0.27, "DD-PBE0": -0.05, "HISS": -0.05, "HSE06, relaxed": 0.22}, "stable_charge_at_the_conduction_edge,_before_any_hop": {"r²SCAN": "+2", "HSE06": "+2", "DD-PBE0": "0", "HISS": "0", "HSE06, relaxed": "+2"}, "those_methods_agree_on_it": false, "levels_with_every_charge_at_the_chosen_site_eV": {"(+2/+1)": {"r²SCAN": 0.75, "HSE06": 0.57, "DD-PBE0": 0.25, "HISS": 0.2, "HSE06, relaxed": 0.52}, "(+1/0)": {"r²SCAN": -0.11, "HSE06": -0.33, "DD-PBE0": -0.65, "HISS": -0.64, "HSE06, relaxed": -0.37}}, "correlation_energy_U_there,_the_second_electron's_level_less_the_first's_eV": {"r²SCAN": -0.85, "HSE06": -0.9, "DD-PBE0": -0.9, "HISS": -0.84, "HSE06, relaxed": -0.89}, "notes": ["At charge +1, in r²SCAN, the highest filled level lies over the conduction edge or within 0.6 eV of it, so in a larger cell the band may take its electrons."], "note_on_the_runs": "A run of rough relaxations has up to four, with the time of all and the steps of the longest.", "run_times": ["rough r²SCAN relaxations of a search, in our DFT code, 27 runs (167 to 168 atoms): 78 to 715 s each on 8 vCPUs (AMD EPYC, Intel Xeon).", "relaxations with a learned potential, and not DFT, 2 runs (167 atoms): 7 to 13 s each on one shared H100.", "r²SCAN relaxation and single point, in our DFT code, 4 runs (167 to 168 atoms): 162 to 267 s each on 8 vCPUs (AMD EPYC).", "single points in HSE06, DD-PBE0, HISS, with the search for lower states, in our DFT code, 3 runs (167 to 168 atoms): 37 to 52 s each on one H200.", "HSE06 relaxation and single point, in our DFT code, 4 runs (167 to 168 atoms): 20 to 53 s each on one H200.", "single points in HSE06, DD-PBE0, HISS, with the search for lower states, in our DFT code (167 atoms): 113 s on one H100.", "the molecule O₂ in each method, in our DFT code (2 atoms): 43 s on one H200.", "r²SCAN force constants by finite differences, in our DFT code (168 atoms): 173 s on 8 vCPUs (AMD EPYC).", "single points in r²SCAN, HSE06, DD-PBE0, HISS, with the search for lower states, in our DFT code (168 atoms): 120 s on one H200.", "single points in HSE06, with the search for lower states, in our DFT code (168 atoms): 35 s on one H200."]}